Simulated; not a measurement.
{"formula": "CaPdP2O7", "space_group": "Imma", "property": "point defect", "of": {"defect": "Co on Pd's site"}, "method": {"name": "r²SCAN supercell at one k-point, searched from several starting structures in PBEsol, corrected for its size, and set against HSE06's band edges", "program": "VASP 6.6.1, with our DFT code for the band edges and the permittivity, and pydefect 0.10.1 for the correction", "known_error": "Twenty-nine levels of Ti to Cu, nearly all in tetrahedral semiconductors, were 0.2 eV from measured ones on average, but both in gaps of over 3.5 eV were 0.8 too high; formation energies were 0.5 eV off for Schottky and Frenkel pairs, nearly all in halides, and a like calculation of neutral oxygen vacancies was 0.8 eV off."}, "notes": ["Charges from +3 to −1 were calculated, in a supercell of 110 atoms whose images lie 11.5 Å apart. There, at one mean-value k-point, away from Γ, VASP relaxed 23 defect structures with PBEsol, and then, with r²SCAN, the best at each charge that the defect held. A relaxation stops, often at its first step in the second functional, once it is predicted to gain under 4 meV more in the first or 8 meV in the second, and that gain is counted. One that runs out of steps may have up to 50 meV left. The size correction (after Kumagai and Oba) uses a static permittivity of 6.6 to 15.7 by axis.", "O₂ is taken as no richer than at 1000 K and 1 bar, and all else is at 0 K.", "Only the nearest neighbours are listed, so longer bonds may be left out."], "caution": "Some of these results are doubtful; see the notes after them.", "values": {"host_band_gap_eV": 2.37, "stable_charges": [0], "further_charges_may_be_stable": true, "transition_levels": [], "formation_energy_with_fermi_level_at_valence_band_top_eV": {"0": 0.33, "-1": 3.19}, "formation_energy_with_fermi_level_in_mid_gap_eV": 0.33, "growth_for_these_energies": {"favours_the_defect": "most", "chemical_potentials_from_elements_at_0_K_eV": {"Co": -1.9, "Pd": -0.22}, "in_equilibrium_with": ["solid Ca₂P₂O₇", "solid CaCo₃(P₂O₇)₂ from the Materials Project"]}, "unpaired_electrons": {"0": 3}}, "structure": {"cell": {"a": 5.873, "b": 12.963, "c": 7.26}, "sites": [["Ca", "4a", 0, 0, 0], ["Pd", "4c", 0.25, 0.25, 0.25], ["P", "8h", 0, 0.1398, 0.5616], ["O", "4e", 0, 0.25, 0.6632], ["O", "8h", 0, 0.0574, 0.7031], ["O", "16j", 0.2192, 0.1374, 0.4434]], "relaxed_in": "r²SCAN", "starting_structure": "a calculated one from the Materials Cloud three-dimensional crystals database, as copied in the data set Massive Atomic Diversity"}, "ground_state": {"method": "r²SCAN", "program": "our DFT code", "energy_above_hull_meV_per_atom": 0, "magnetic_order": "none"}, "notes_on_the_results": {"notes": ["Aligned by the mean electrostatic potential, HSE06's valence-band top lies 0.99 eV below r²SCAN's, and its conduction-band bottom 0.66 eV above r²SCAN's, whose gap is 0.72 eV with the supercell's settings. Unless it is said below, a deep level stays put while those edges move, so its depth changes by that edge's shift.", "The defect is neutral at every Fermi level, with no level in the gap. No negative state was found to be stable in the gap (though the crossing (0/−1) lies only 0.49 eV inside the conduction band).", "At a charge of 0, with three unpaired electrons and 89% of the atoms' spin on one Co, it has 4 O at 2.02 Å, where Pd had 4 O at 2.03 Å.", "At a charge of +3 at least one starting structure didn't settle, or rearranged the whole cell, and is left out. Where Co has a partly filled d or f shell, its levels are less sure, since r²SCAN misplaces such a shell. At a charge of −1 a state with four unpaired electrons lay lowest in PBEsol, but had some of its charge in a band. So the one that was kept, with no unpaired electrons, may be an excited state, and that charge more stable than it seems.", "The remaining notes are on the crystal's structure and ground state.", "In our tests on compounds of Rh, Ir, Pd, Pt or Au with oxygen or a halogen, so narrow a gap in r²SCAN was typically 45 to 65% narrower than HSE06's, which may itself be too wide."]}, "run_times": {"this_property": ["Our DFT code, r²SCAN single point (22 atoms, 32 k-points): 9 s on 4 vCPUs (AMD EPYC).", "Our DFT code, HSE06 single point with band energies (22 atoms, 75 k-points, bands at 2 k-points): 2.6 min on 16 vCPUs (AMD EPYC).", "Our DFT code, r²SCAN single point with band energies (22 atoms, 75 k-points, bands at 4 k-points): 14 s on 4 vCPUs (AMD EPYC).", "Our DFT code, r²SCAN DFPT Γ-point phonons, permittivity and Born charges with their ground state (22 atoms, 135 k-points, further k-points of its own for the field's response): 3.1 min on 16 vCPUs (AMD EPYC).", "pydefect, finite-size charge corrections, 23 runs: 2 to 4 s each on 4 vCPUs, summing to 59 s.", "Its runs, timed or not, include those on the perfect crystal, and any on an element, but not those behind its hull of competing phases."]}}